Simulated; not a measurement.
{"formula": "Tl2PuGeSe4", "space_group": "P2/m", "property": "magnetic ground state among collinear orders", "method": {"name": "r²SCAN+rVV10", "program": "dft", "known_error": "On compounds of Ce, Yb and the actinides in our tests, it told rightly whether a magnet has a net moment or is an antiferromagnet in 29 of 41, and gave moments to 30 of 43 that have no magnetic order."}, "notes": ["The moments are spins alone, and a site's is that within a sphere whose radius is about 0.4 of its atom's shortest bond.", "A label such as Se2 counts that element's sites, in the structure's order.", "The values with spin–orbit coupling rest on a further run, with no atom moved and the spins started along c. All the others leave it out. A small change in an actinide's spin doesn't show that the coupling matters little.", "A partly filled 5f shell has several states in r²SCAN, and a calculation can end in one that is up to 0.1 eV per atom above the lowest, with another gap and another ranking of the magnetic orders.", "The moments on plutonium are the spins alone, without the orbital moment, which opposes the spin and is usually as large or larger. The real moments on plutonium, and their order, may be quite different, or they may vanish. With five 5f electrons plutonium's real moment is about 1 μB at most, and with six it is zero, so a larger spin here doesn't mean a larger real moment.", "r²SCAN puts the filled 5f levels of plutonium too high and the empty ones too low, so the real gap may be much wider than r²SCAN's."], "caution": "Some of these results are doubtful; see the notes after them.", "values": {"magnetic_order": "antiferromagnetic", "kind_of_order_is_decided_in_this_method": true, "net_moment_μB_per_formula_unit": 0.0, "site_moments_μB": {"Pu": [4.33, -4.33], "Se2": [0.09, -0.09]}, "with_spin_orbit": {"sizes_of_spin_moments_μB": {"Pu": 4.09}}, "without_it_on_the_same_k_points": {"sizes_of_spin_moments_μB": {"Pu": 4.34}}}, "structure": {"cell": {"a": 7.157, "b": 4.154, "c": 7.835, "beta": 107.44}, "sites": [["Tl", "1a", 0, 0, 0], ["Tl", "1e", 0.5, 0.5, 0], ["Pu", "1f", 0, 0.5, 0.5], ["Ge", "1g", 0.5, 0, 0.5], ["Se", "2m", 0.2365, 0, 0.7039], ["Se", "2n", 0.2634, 0.5, 0.2993]], "relaxed_in": "r²SCAN+rVV10", "starting_structure": "a calculated one from the Alexandria database"}, "ground_state": {"method": "r²SCAN+rVV10", "program": "dft", "energy_above_hull_meV_per_atom": 72}, "notes_on_the_results": {"notes": ["By their coarse meshes of k-points, the list's energies can be several meV off.", "Spins are opposed in all of the Pu–Pu pairs at 4.15 Å. The spins form alternating (110) layers, 3.5 Å apart.", "This is the lowest state found from eight collinear starts. The list's distances and energies, per Pu, are from rougher runs with fewer k-points, on the structure relaxed from parallel spins. With the two compared states relaxed and with the full k-points, this state lies 18.3 meV per Pu below parallel spins. The list leaves out further states, from −16.3 up."]}}